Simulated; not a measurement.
{"formula": "Na2Sn(BO3)2", "space_group": "R-3", "property": "effective masses", "method": {"name": "r²SCAN without spin–orbit coupling or phonons, as the bare bands' conductivity masses, averaged over each edge's carriers at 300 K", "program": "The DFT code and BoltzTraP2 26.3.1", "known_error": "We have no test on bands as narrow as its holes', whose masses depend strongly on the functional, and whose real carriers often hop as small polarons, while in our tests the electrons' masses of 12 semiconductors were 8% off HSE06's."}, "notes": ["A carrier's mass is the harmonic mean over directions.", "The distance to the next band is the least at one k-point, among the states within 0.1 eV of the edge.", "Coordinates of k are in the reciprocal axes of the conventional cell.", "The remaining notes are on the crystal's structure and ground state.", "The gap in r²SCAN is typically 20 to 30% too narrow, by our tests."], "structure": {"cell": {"a": 4.972, "c": 16.571}, "sites": [["Na", "6c", 0, 0, 0.1933], ["Sn", "3a", 0, 0, 0], ["B", "6c", 0, 0, 0.4056], ["O", "18f", 0.0313, 0.4239, 0.2581]], "relaxed_in": "r²SCAN", "starting_structure": "a calculated one, made by putting other elements into a structure from the Materials Project or the Crystallography Open Database and relaxing it with the learned potential PET-OMat"}, "values": {"electron_mass_mₑ": 0.52, "electron_masses_by_direction_mₑ": {"in the ab plane": 0.53, "along c": 0.5}, "electron_density_of_states_mass_mₑ": 0.52, "effective_density_of_conduction_states_at_300_K_per_cm3": 9.3e+18, "conduction_bottom_at": "Γ", "distance_to_the_next_conduction_band_eV": 2.4, "hole_mass_mₑ": 4.8, "hole_masses_by_direction_mₑ": {"in the ab plane": 3.6, "along c": 14}, "hole_density_of_states_mass_mₑ": 9.9, "effective_density_of_valence_states_at_300_K_per_cm3": 7.8e+20, "valence_top_at": "zone-boundary point k = (0, 0.5, 1)", "distance_to_the_next_valence_band_eV": 0.09}, "ground_state": {"method": "r²SCAN", "program": "dft", "energy_above_hull_meV_per_atom": 0, "magnetic_order": "none"}, "run_times": {"this_property": ["r²SCAN single point with band energies, 2 runs (11 atoms, 81 k-points): 9 s (bands at 114 k-points) and 15 s (bands at 94 k-points) on 4 vCPUs.", "r²SCAN single point with band energies, 3 runs (11 atoms, 81 k-points): from 3 s to 12 s (both of those: bands at 320 k-points) on 16 vCPUs, summing to 19 s.", "BoltzTraP2, band interpolation and Boltzmann transport (11 atoms, 3 bands, 463 irreducible k-points): 8 s on 4 vCPUs (AMD EPYC).", "Together these used 7.2 vCPU-minutes."]}}